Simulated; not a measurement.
{"formula": "La2IrPdCu", "space_group": "P4/nmm", "property": "Mössbauer parameters", "of": {"nucleus": "193Ir"}, "method": {"name": "r²SCAN", "program": "dft", "known_error": "These runs use's own PAW data, which differ from the ground state's."}, "notes": ["Spin–orbit coupling is left out, which can move the gradients at and beside Ir. In our tests it moved some heavy elements' by next to nothing, and Bi's in Bi₂Se₃ by over half."], "values": {"sites": {"Ir": {"isomer_shift_mm_per_s": 3.58, "quadrupole_splitting_mm_per_s": 1.48, "Vzz_1e21_V_per_m2": 9.59, "asymmetry": 0, "Vzz_axis": "along c (towards a neighbouring La)"}}}, "structure": {"origin_choice": 2, "cell": {"a": 4.167, "c": 13.375}, "sites": [["La", "2c", 0.25, 0.25, 0.1794], ["La", "2c", 0.25, 0.25, 0.6108], ["Ir", "2c", 0.25, 0.25, 0.385], ["Pd", "2c", 0.25, 0.25, 0.881], ["Cu", "2a", 0.75, 0.25, 0]], "relaxed_in": "r²SCAN", "starting_structure": "a calculated one from the Alexandria database"}, "ground_state": {"method": "r²SCAN", "program": "dft", "energy_above_hull_meV_per_atom": 88, "magnetic_order": "none"}, "notes_on_the_results": {"notes": ["The parameters are for atoms at rest. Velocities are for the γ ray of 73 keV. The splitting has the sign of eQVzz, for the ground level's tabulated quadrupole moment Q of +751 mb (Stone, IAEA, INDC(NDS)-0833, 2021).", "By Löwdin's projections in the DFT code, Ir's d orbitals hold 8.22 electrons, and dxy + dx²−y² − (dxz + dyz)/2 − dz² is +0.06, with z along the axis of Vzz. These counts move charge from anions to cations, so they compare only between sites with like neighbours, and to about 0.03 electron. A positive imbalance makes Vzz more positive, but uneven p orbitals, which aren't counted, often outweigh it.", "The isomer shift is against Ir metal, from the density at the nucleus by a straight line that is fitted to the measured shifts of 7 sites. So few sites make the known error itself unsure, and five of them are complex ions, which we calculated in salts of our own choice."]}, "run_times": {"this_property": ["r²SCAN single point with electric field gradients (10 atoms, 1,734 k-points): 75 s on 4 vCPUs (Intel Xeon).", "r²SCAN single point with electric field gradients on a coarser k-mesh as a check (10 atoms, 864 k-points): 1.9 min on 4 vCPUs (Intel Xeon).", "r²SCAN single point (10 atoms, 392 k-points): 44 s on 4 vCPUs (Intel Xeon).", "Together these used 15 vCPU-minutes."]}}